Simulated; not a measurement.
{"formula": "CsGe", "space_group": "P-43n", "property": "Bader charges", "method": {"name": "r²SCAN, with Bader's analysis of the density", "program": "our DFT code", "known_error": "In our tests on over 100 crystals, our DFT code's and VASP's mean charges of an element differed by 0.01 e in the median, and by about 0.3 e at most, in perchlorates, where our DFT code's match a calculation with all the electrons."}, "notes": ["A Bader charge is not an oxidation state: in a salt it's usually smaller, and in an alloy it also counts how the atoms share the space.", "Our own script averages the atoms' charges, and gives any maximum of the density on a bond between two like atoms of a non-metal or metalloid to those atoms.", "The remaining notes are on the crystal's structure and ground state.", "The gap in r²SCAN is typically 20 to 30% too narrow, by our tests."], "structure": {"cell": {"a": 13.765}, "sites": [["Cs", "8e", 0.167, 0.167, 0.167], ["Cs", "24i", 0.0653, 0.1409, 0.663], ["Ge", "8e", 0.4341, 0.4341, 0.4341], ["Ge", "24i", 0.0614, 0.4289, 0.6852]], "relaxed_in": "r²SCAN", "starting_structure": "a measured one from the Crystallography Open Database"}, "values": {"mean_charges_e": {"Cs": 0.7, "Ge": -0.7}, "mean_basin_volumes_Å3": {"Cs": 42.7, "Ge": 38.4}}, "ground_state": {"method": "r²SCAN", "program": "our DFT code", "energy_above_hull_meV_per_atom": 0, "magnetic_order": "none"}, "run_times": {"this_property": ["Our DFT code, r²SCAN single point with Bader charges (64 atoms, 3×3×3 k-mesh): 2.2 min on 16 vCPUs (Intel Xeon)."]}}